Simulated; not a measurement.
{"compound": "Cr(C10H9)2", "formula": "C20H18Cr", "g_per_mol": 310.4, "ligands_with_charges_guessed_from_their_bond_lengths": {"C10H9": "Cc1ccc2cccc[c-]12, bound by 5 C"}, "crystal": "The start is a measured structure (at 173 K, Meredith et al., 2006, doi:10.1021/om060534u; COD 4074302). As it's used here, it's in P2_1/c and is made of molecules, with 4 C20H18Cr in a primitive cell.", "method": "Plane-wave PAW DFT in VASP 6.6.1, at 520 eV, without spin–orbit coupling. rev-vdW-DF2 relaxed the crystal, with its cell and in its starting symmetry unless a mode at Γ proved clearly unstable, and the free molecule. r²SCAN-D4, r²SCAN+rVV10 and, in all but the dearest crystals, PBE0-D4 are single points on those structures. The compound is taken to stay this crystal and to evaporate whole: melting, other crystal forms, the loss of a ligand and decomposition weren't calculated, so a value doesn't show that it can be sublimed. Each molecule is in a cube that keeps it over 9 Å from its images, with a dipole correction. The crystal's k-mesh is 2×2×2 for its energies, in a primitive cell of 9.7×12.1×12.3 Å, and repeats over at least 10.5 Å for its relaxation. PBE0's exact exchange is cut off at 7 Å in both phases. No larger or smaller molecule was tried in the vapour. Its vibrations weren't calculated, so it has no vapour pressure, and the crystal's stability is untested.", "known_errors": ["In a check against measurements, rev-vdW-DF2 met our marks for enthalpies and temperatures, but missed our mark for changes between like compounds. They're mostly halides, carbonyls, cyclopentadienyls and β-diketonates, with no amide or alkoxide. Some vibrations, single points and gases' shapes were redone after its first scores.", "On 69 measured crystals the enthalpy's mean error was 13% in rev-vdW-DF2, 13% in r²SCAN-D4, 19% in r²SCAN+rVV10 and 11% in PBE0-D4, with biases of +8%, +3%, +17% and +3%. Part of that is the measurements', as two of one compound differ by 13% on average, in the 39 that have several. In rev-vdW-DF2 the change between 92 like pairs was off by 14 kJ/mol (81% of its mean size), with the right sign in 40 of the 53 changes of 10 kJ/mol or more.", "On 29, the kelvins at which a measured pressure is reached were off by 8%, 12%, 8% and 12%, in that order of methods, and the pressures by a mean 1.0, 1.6, 1.0 and 1.7 powers of ten. For the 16 metal-organics, hypothetical packings included, log10 of the calculated pressure over the measured one averaged +1.2, +1.9, +0.1 and +2.4, and 9 M(acac)3's entropies of sublimation were 12 to 20% too high, which r²SCAN+rVV10's high enthalpies offset.", "Hypothetical packings were off by 24% in 25 enthalpies and 15% in 6 temperatures, in rev-vdW-DF2. The worst temperature, ZrBr4's, was off by -44%.", "A second DFT program, our DFT code, repeated 44 early crystals' static energies on the same structures. It differed by a mean 1.5% in r²SCAN+rVV10, but was always lower in rev-vdW-DF2: by 4 to 7% for compounds with carbon, and by up to 18% for halides.", "In small crystals, 680 eV (six tested) or finer grids (five) moved the static energies by 0.6% at most. Another 3 Å on the least vacuum and the mesh's least repeat (eleven) moved them by up to 0.3%, or 2% in SbI3. A larger cell for the vibrations moved six crystals' entropies by up to 1.6%, and their lowest optical modes by up to 7%, but in 39 whose first cell had forces of over 0.04 eV/Å it moved the entropy by up to 6%, and in 17 of those a low mode by 10 to 58%. ", "For a random 30 early molecules of over 35 atoms, a longer search of the gas's shapes, from another seed, gained at most 0.6 kJ/mol (0.3% of the static energy). "], "spin": {"net_unpaired_electrons": "2", "about": "The lowest that was found in r²SCAN, for the molecule in its starting shape. It's held in both phases, with the crystal's molecules parallel.", "others_in_kJ_per_mol_above_it": {"4": 20, "0": 106}}, "sublimation": [{"change": "Cr(C10H9)2, crystal → Cr(C10H9)2, gas", "static_energy_kJ_per_mol": {"rev-vdW-DF2": 124.3, "r²SCAN-D4": 114.5, "r²SCAN+rVV10": 129.8, "PBE0-D4": 115.2, "range": "15.3 kJ/mol, 13% of their mean size"}, "enthalpy_at_298_K_kJ_per_mol_guessed_as_2RT_less": {"rev-vdW-DF2": 119.4, "r²SCAN-D4": 109.6, "r²SCAN+rVV10": 124.9, "PBE0-D4": 110.2, "range": "15.3 kJ/mol, 13% of their mean size"}}], "parts_of_the_first_static_energy_kJ_per_mol": {"parting_the_rigid_molecules_in_rev-vdW-DF2": 125.8, "their_relaxing_in_the_gas_in_rev-vdW-DF2": -1.5, "the_D4_term_of_r²SCAN-D4": 75.8, "the_D4_term_of_PBE0-D4": 124.1}, "in_rev-vdW-DF2": {"mean_bonds_Å": {"measured": {"Cr–C": 2.205}, "relaxed_crystal": {"Cr–C": 2.162}, "gas": {"Cr–C": 2.159}}, "crystal": {"density_g_per_cm3": 1.438, "short_contacts_between_molecules_Å": {"C···H": 2.61, "H···H": 2.15, "C···C": 3.54, "Cr···C": 4.29}, "space_group": "P2_1/c", "hall_symbol": "-P 2ybc", "cell_Å_and_degrees": [12.08, 9.747, 12.253, 90.0, 96.324, 90.0], "fractional_sites": "Cr 0.1937 0.5774 0.3348; C 0.2093 0.4501 0.6371; C 0.1832 0.1905 0.4166; C 0.3243 0.4660 0.6256; C 0.2989 0.2054 0.4071; C 0.1298 0.5302 0.5780; C 0.1052 0.2702 0.3545; C 0.3608 0.5625 0.5553; C 0.3375 0.3001 0.3365; C 0.3997 0.7987 0.3734; C 0.3825 0.5500 0.1665; C 0.1025 0.7177 0.4234; C 0.0839 0.4741 0.2141; C 0.1824 0.7898 0.3653; C 0.1655 0.5522 0.1631; C 0.1634 0.6305 0.5040; C 0.1414 0.3687 0.2804; C 0.2814 0.6474 0.4931; C 0.2600 0.3844 0.2714; C 0.2927 0.7447 0.4067; C 0.2747 0.4995 0.2006; H 0.1838 0.3728 0.6938; H 0.1562 0.1145 0.4739; H 0.3840 0.3996 0.6740; H 0.3583 0.1402 0.4569; H 0.0417 0.5170 0.5881; H 0.0162 0.2573 0.3608; H 0.4496 0.5744 0.5470; H 0.4267 0.3094 0.3293; H 0.4281 0.8885 0.4241; H 0.3900 0.8329 0.2872; H 0.4669 0.7217 0.3839; H 0.4523 0.5333 0.2309; H 0.3781 0.6603 0.1468; H 0.4036 0.4958 0.0923; H 0.0123 0.7300 0.4105; H 0.9943 0.4912 0.2029; H 0.1645 0.8683 0.3025; H 0.1485 0.6338 0.1028"}, "gas": {"Cr(C10H9)2": {"search": "The learned potential OrbMol-v2 relaxed 24 shaken starts, with any groups turned, and no other isomer tried. DFT relaxed the shape that it has in the crystal's start, and the potential's lowest. The first ended lower, by 7.5 kJ/mol. One ring was then turned halfway to its next atom and it was relaxed again, which gained under 0.3 kJ/mol, if anything.", "ligand_atoms_at_bonding_distance": "Cr has 10 C", "dipole_D_in_r²SCAN": 0.59, "structure_Å": "Cr 0.817 0.140 0.055; C -2.477 0.778 2.079; C -2.371 1.628 -1.671; C -2.623 -0.605 1.789; C -2.516 0.256 -2.013; C -1.229 1.356 2.196; C -1.126 2.184 -1.460; C -1.523 -1.420 1.612; C -1.418 -0.569 -2.146; C 1.403 -2.857 1.232; C 1.501 -2.065 -2.265; C 1.331 0.859 1.983; C 1.425 1.613 -1.345; C 2.046 -0.356 1.685; C 2.137 0.380 -1.562; C -0.072 0.548 2.040; C 0.031 1.374 -1.606; C -0.220 -0.867 1.739; C -0.116 -0.031 -1.952; C 1.088 -1.419 1.498; C 1.184 -0.649 -1.903; H -3.371 1.392 2.204; H -3.265 2.246 -1.566; H -3.627 -1.025 1.699; H -3.518 -0.149 -2.167; H -1.123 2.422 2.412; H -1.022 3.238 -1.190; H -1.648 -2.483 1.389; H -1.541 -1.622 -2.409; H 1.463 -3.431 2.174; H 2.370 -2.964 0.717; H 0.634 -3.335 0.605; H 0.706 -2.757 -1.947; H 2.440 -2.395 -1.796; H 1.619 -2.178 -3.358; H 1.775 1.836 2.165; H 1.866 2.568 -1.064; H 3.127 -0.470 1.654; H 3.217 0.250 -1.525"}}}, "run_times": ["r²SCAN single point on a molecule, to choose its spin, in VASP, 3 runs (39 atoms): 72 to 129 s each on 16 vCPUs (AMD EPYC).", "rev-vdW-DF2 relaxation of a crystal and its cell in VASP (156 atoms): 3,174 s on 16 vCPUs (AMD EPYC).", "single points on a crystal, up to r²SCAN+rVV10, in VASP (156 atoms): 2,375 s on 16 vCPUs (Intel Xeon).", "single points on a crystal, up to PBE0, in VASP (156 atoms): 18,303 s on 32 vCPUs (AMD EPYC).", "rev-vdW-DF2 single point on a molecule in its crystal's shape, in VASP (39 atoms): 520 s on 16 vCPUs (AMD EPYC).", "a search of a molecule's shapes, with the learned potential OrbMol-v2 (39 atoms): 134 s on 8 vCPUs (AMD EPYC).", "rev-vdW-DF2 relaxation of a molecule in VASP, 3 runs (39 atoms): 1,201 to 2,332 s each on 16 vCPUs (AMD EPYC, Intel Xeon).", "single points on a molecule, up to r²SCAN+rVV10, in VASP (39 atoms): 1,632 s on 16 vCPUs (Intel Xeon).", "single points on a molecule, up to PBE0, in VASP (39 atoms): 897 s on 16 vCPUs (AMD EPYC)."]}